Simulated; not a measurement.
{"formula": "YRh3", "space_group": "R-3m", "property": "electric field gradients and quadrupole couplings", "method": {"name": "r²SCAN", "program": "dft", "known_error": "In our tests on 74 crystals, 83 quadrupole couplings of various elements lay typically 10% from the measured ones, and within 25% four times in five, though small ones can be far off."}, "notes": ["The gradients are for atoms at rest. Vzz is the tensor's principal value of largest size. A site's number counts its element's sites in the structure's order."], "caution": "Some of these results are doubtful; see the notes after them.", "structure": {"cell": {"a": 5.224, "c": 26.06}, "sites": [["Y", "3a", 0, 0, 0], ["Y", "6c", 0, 0, 0.1387], ["Rh", "3b", 0, 0, 0.5], ["Rh", "6c", 0, 0, 0.3328], ["Rh", "18h", 0.1667, 0.8333, 0.2511]], "relaxed_in": "r²SCAN", "starting_structure": "a calculated one from the Open Quantum Materials Database"}, "values": {"sites": {"Y1": {"Vzz_1e21_V_per_m2": 7.85, "asymmetry": 0.0}, "Y2": {"Vzz_1e21_V_per_m2": 2.11, "asymmetry": 0.0}, "Rh1": {"Vzz_1e21_V_per_m2": -3.61, "asymmetry": 0.0, "Vzz_axis": "along c"}, "Rh2": {"Vzz_1e21_V_per_m2": 2.6, "asymmetry": 0.0, "Vzz_axis": "along c"}, "Rh3": {"Vzz_1e21_V_per_m2": -1.91, "asymmetry": 0.07, "Vzz_axis": "at 27° to its shortest bond (to Rh)"}}}, "ground_state": {"method": "r²SCAN", "program": "dft", "energy_above_hull_meV_per_atom": 6, "magnetic_order": "none"}, "notes_on_the_results": {"notes": ["By Löwdin's projections, Rh1's d orbitals hold 8.30 electrons, and dxy + dx²−y² − (dxz + dyz)/2 − dz² is +0.21, with z along the axis of Vzz; Rh2's d orbitals hold 8.31 electrons, and dxy + dx²−y² − (dxz + dyz)/2 − dz² is +0.34, with z along the axis of Vzz; Rh3's d orbitals hold 8.27 electrons, and dxy + dx²−y² − (dxz + dyz)/2 − dz² is +0.19, with z along the axis of Vzz. These counts move charge from anions to cations, so they compare only between sites with like neighbours, and to about 0.03 electron. A positive imbalance makes Vzz more positive, but uneven p orbitals, which aren't counted, often outweigh it.", "At Y1 and Y2, a coarser mesh of k-points may change the gradient by up to a quarter, or by 0.04 × 10²¹ V/m² where it is small.", "The remaining notes are on the crystal's structure and ground state.", "The crystal lies 6 meV per atom above another structure of this formula, one from the Materials Project in space group P6_3/mmc."]}, "run_times": {"this_property": ["r²SCAN single point with electric field gradients (12 atoms, 864 k-points): 18 s on 16 vCPUs (Intel Xeon).", "r²SCAN single point with electric field gradients (12 atoms, 500 k-points): 28 s on 4 vCPUs (Intel Xeon).", "r²SCAN single point (12 atoms, 500 k-points): 47 s on 4 vCPUs (Intel Xeon).", "Together these used 9.8 vCPU-minutes."]}}